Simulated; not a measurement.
{"material": "Pt(001) on Li₂CO₃(001) (zabuyelite structure)", "family": "metal films on oxides and halides", "design": {"metal": "Pt(001)", "substrate": "Li2CO3(001)"}, "interface": "Pt(001) on Li₂CO₃(001) (zabuyelite structure)", "metal_structure": "fcc", "model": "A clean film on a clean face, at 0 K. It is strained to a common cell with at least six of its atoms to a layer, and never to a smaller one or a multiple of that, even where the two lattices match, so it usually meets the face at many different sites. The work of adhesion is the work to part them, or twice the metal's surface energy if that is less. The contact angle follows from it by the Young–Dupré equation.", "method": "r²SCAN+rVV10 with PAW at 450 eV, in the DFT code. The learned potential PET-MAD searched for the face's reconstruction and the film's placing, and DFT relaxed the lowest that it found, with the ceramic's lower half held and the film's outer layers rigid. There is no dipole correction. Each material's crystal and surface energy, and an insulator's band edges, were calculated once beforehand, and aren't among this design's timed runs.", "check_against_measurements": {"summary": "The work of adhesion was compared with published wetting, mostly read at second hand (Harding 1970, Ogino 1973, Li 1992, Gladkikh 2015, and others). Nearly all is of liquid drops, whose works were divided by 0.78, the median ratio of the liquids' measured tensions to the calculated surface energies. On 46 pairs, changes were 0.73 J/m² off, against 0.84 for predicting none, but changes of substrate alone were no better than predicting none, and Fe, Co and Ni on silica came out about 1 J/m² too low. So the least change is supported only for a change of metal. A single contact angle, fitted to all pairs, does better, at 0.60. Pairs that reacted in the laboratory were left out, though some are allowed here, such as Ti on MgO. The angle was not scored, and the height and the barrier are unchecked. Three pairs that were found later, on Y₂O₃ and BaTiO₃, were missed by 0.4 to 0.6 J/m², and leave those figures nearly as they are. Only 16 of the listed crystals were compared, so the rest are unchecked, as are films of Sb, Bi and compounds.", "properties": {"work of adhesion": {"bar": "missed, with an error in a change of 0.73 J/m² where at most 0.45 was allowed, and 73% of signs right where 80% were needed", "least_change_taken_as_resolved": "0.8 J/m²"}}, "failed": {"a work of adhesion's change between two substrates": "an error in a change of 0.68 J/m², against a bar of 0.45 and 0.60 for predicting no change"}}, "caution": "Some of these results are doubtful; see the notes after them.", "work_of_adhesion_J_per_m2": 0.53, "work_to_part_J_per_m2": 0.53, "work_to_part_before_sides_relax_J_per_m2": 0.61, "work_to_part_by_PET_MAD_J_per_m2": 0.2, "given_back_as_sides_relax_J_per_m2": {"film": 0.02, "ceramic": 0.06}, "contact_angle_degrees": 142, "metal_surface_energy_J_per_m2": 2.5, "ceramic_surface_energy_mean_of_both_faces_J_per_m2": 0.36, "first_layer_above_highest_ceramic_atom_angstrom": 2.44, "first_layer_to_nearest_ceramic_atom": {"Pt–Li": {"least_angstrom": 2.81, "mean_angstrom": 3.16, "film_atoms": 8, "film_atoms_near_the_least": 4, "near_means_within_angstrom": 0.35}, "Pt–O": {"least_angstrom": 2.32, "mean_angstrom": 3.17, "film_atoms": 8, "film_atoms_near_the_least": 1, "near_means_within_angstrom": 0.35}, "Pt–C": {"least_angstrom": 3.02, "mean_angstrom": 3.49, "film_atoms": 8, "film_atoms_near_the_least": 2, "near_means_within_angstrom": 0.35}}, "in_the_top_angstrom_of_a_cell_of_the_bare_face": "3 O, 2 Li and 1 C", "area_angstrom2": 61.8, "film_principal_strains": [0.0581, -0.0522], "angle_as_laid_between_film_shortest_in_plane_bond_and_face_shortest_repeat_degrees": 11.0, "k_mesh": [4, 4, 1], "electron_barrier_with_HSE06_edges_eV": 4.85, "ceramic_HSE06_gap_on_its_mesh_eV": 7.21, "barrier_range_over_the_middle_atoms_eV": 0.21, "barrier_definition": "The bulk's HSE06 conduction edge, lined up on the electrostatic potential at the slab's middle atoms, less the slab's r²SCAN+rVV10 Fermi level. The range is the span of those atoms' line-ups. That span is between single sites of a thin, relaxed slab, and isn't the mean's error. In 173 test designs the innermost atoms alone moved the mean by at most about 0.25 eV.", "bulk_HSE06_and_r2SCAN_edges_seconds_on_16_CPUs": 14, "crystals": ["Li₂CO₃ is indexed in C2/c, with a = 8.307 Å, b = 4.961 Å, c = 6.047 Å, β = 114.2°, as DFT relaxed it. It started from the Crystallography Open Database's entry 9009642, which PET-MAD relaxed first."], "structure_relaxed_by_PET_MAD": {"cell_angstrom": [[7.132, 4.259, 0.0], [-7.381, 4.259, 0.0], [0.0, 0.0, 28.446]], "elements": ["Li", "Li", "Li", "O", "O", "O", "C", "C", "C", "O", "O", "O", "O", "O", "O", "Li", "Li", "Li", "Li", "Li", "Li", "O", "O", "O", "C", "C", "C", "O", "O", "O", "O", "O", "O", "Li", "Li", "Li", "Li", "Li", "Li", "O", "O", "O", "C", "C", "C", "O", "O", "O", "O", "O", "O", "Li", "Li", "Li", "Li", "Li", "Li", "O", "O", "O", "C", "C", "C", "O", "O", "O", "O", "O", "O", "Li", "Li", "Li", "Pt", "Pt", "Pt", "Pt", "Pt", "Pt", "Pt", "Pt", "Pt", "Pt", "Pt", "Pt", "Pt", "Pt", "Pt", "Pt", "Pt", "Pt", "Pt", "Pt", "Pt", "Pt", "Pt", "Pt", "Pt", "Pt", "Pt", "Pt", "Pt", "Pt", "Pt", "Pt"], "positions_angstrom": [[0.635, 6.586, 5.521], [3.178, 2.327, 5.521], [-1.66, 2.327, 5.521], [-0.042, 8.308, 5.5], [2.502, 4.049, 5.5], [-2.336, 4.049, 5.5], [-1.753, 5.158, 5.733], [0.791, 0.899, 5.733], [3.085, 5.158, 5.733], [2.445, 6.263, 5.687], [-2.393, 6.263, 5.687], [0.15, 2.003, 5.687], [-0.486, 5.168, 6.04], [-5.324, 5.168, 6.04], [4.352, 5.168, 6.04], [-4.075, 3.711, 6.153], [5.601, 3.711, 6.153], [0.763, 3.711, 6.153], [-0.225, 5.33, 8.017], [-5.063, 5.33, 8.017], [4.613, 5.33, 8.017], [-3.791, 3.892, 8.146], [5.884, 3.892, 8.146], [1.046, 3.892, 8.146], [-0.247, 8.139, 8.468], [2.296, 3.88, 8.468], [-2.542, 3.88, 8.468], [0.411, 7.048, 8.451], [2.955, 2.788, 8.451], [-1.883, 2.788, 8.451], [-1.959, 4.982, 8.811], [0.584, 0.723, 8.811], [2.879, 4.982, 8.811], [2.212, 6.793, 8.936], [-2.626, 6.793, 8.936], [-0.082, 2.534, 8.936], [-1.572, 5.144, 10.768], [0.956, 0.887, 10.805], [3.242, 5.16, 10.775], [-4.557, 2.713, 10.911], [-2.232, 6.954, 10.893], [0.285, 2.701, 10.914], [-3.954, 3.811, 11.237], [5.709, 3.8, 11.262], [0.883, 3.804, 11.231], [0.247, 4.905, 11.192], [-4.596, 4.911, 11.225], [5.05, 4.886, 11.226], [-0.446, 8.058, 11.67], [2.128, 3.784, 11.576], [-2.706, 3.787, 11.565], [0.838, 6.607, 11.737], [3.413, 2.357, 11.694], [-1.457, 2.323, 11.724], [-0.107, 8.252, 13.696], [2.413, 4.036, 13.572], [-2.37, 3.973, 13.571], [1.143, 6.776, 13.718], [3.734, 2.608, 13.701], [-1.166, 2.463, 13.715], [2.419, 6.821, 13.967], [-2.427, 6.795, 14.091], [0.105, 2.541, 13.972], [-1.762, 5.726, 13.98], [0.801, 1.469, 14.012], [3.089, 5.732, 14.005], [-4.142, 3.686, 14.154], [5.525, 3.603, 14.606], [0.648, 3.681, 14.158], [0.038, 5.422, 14.481], [-4.78, 5.429, 14.346], [4.844, 5.431, 14.6], [-1.656, 7.52, 16.88], [1.838, 9.684, 17.075], [-0.895, 10.239, 17.071], [-3.616, 10.739, 17.074], [1.056, 7.012, 17.042], [-4.468, 8.092, 17.058], [-0.078, 12.896, 17.072], [4.572, 9.143, 17.037], [-0.817, 6.004, 18.961], [2.781, 8.086, 19.007], [0.044, 8.609, 18.99], [-2.672, 9.109, 18.974], [-5.432, 9.678, 19.008], [3.611, 10.744, 18.986], [0.876, 11.274, 19.013], [-1.867, 11.817, 19.007], [-1.755, 7.542, 20.983], [1.811, 9.672, 20.983], [-0.926, 10.204, 20.983], [-3.662, 10.736, 20.983], [0.982, 7.01, 20.983], [-4.492, 8.074, 20.983], [-0.096, 12.866, 20.983], [4.548, 9.139, 20.983], [-0.801, 5.945, 22.946], [2.765, 8.074, 22.946], [0.028, 8.607, 22.946], [-2.709, 9.139, 22.946], [-5.446, 9.672, 22.946], [3.594, 10.736, 22.946], [0.858, 11.269, 22.946], [-1.879, 11.801, 22.946]]}, "structure_relaxed_by_DFT": {"cell_angstrom": [[7.132, 4.259, 0.0], [-7.381, 4.259, 0.0], [0.0, 0.0, 28.446]], "elements": ["Li", "Li", "Li", "O", "O", "O", "C", "C", "C", "O", "O", "O", "O", "O", "O", "Li", "Li", "Li", "Li", "Li", "Li", "O", "O", "O", "C", "C", "C", "O", "O", "O", "O", "O", "O", "Li", "Li", "Li", "Li", "Li", "Li", "O", "O", "O", "C", "C", "C", "O", "O", "O", "O", "O", "O", "Li", "Li", "Li", "Li", "Li", "Li", "O", "O", "O", "C", "C", "C", "O", "O", "O", "O", "O", "O", "Li", "Li", "Li", "Pt", "Pt", "Pt", "Pt", "Pt", "Pt", "Pt", "Pt", "Pt", "Pt", "Pt", "Pt", "Pt", "Pt", "Pt", "Pt", "Pt", "Pt", "Pt", "Pt", "Pt", "Pt", "Pt", "Pt", "Pt", "Pt", "Pt", "Pt", "Pt", "Pt", "Pt", "Pt"], "positions_angstrom": [[0.635, 6.586, 5.521], [3.178, 2.327, 5.521], [-1.66, 2.327, 5.521], [-0.042, 8.308, 5.5], [2.502, 4.049, 5.5], [-2.336, 4.049, 5.5], [-1.753, 5.158, 5.733], [0.791, 0.899, 5.733], [3.085, 5.158, 5.733], [2.445, 6.263, 5.687], [-2.393, 6.263, 5.687], [0.15, 2.003, 5.687], [-0.486, 5.168, 6.04], [-5.324, 5.168, 6.04], [4.352, 5.168, 6.04], [-4.075, 3.711, 6.153], [5.601, 3.711, 6.153], [0.763, 3.711, 6.153], [-0.225, 5.33, 8.017], [-5.063, 5.33, 8.017], [4.613, 5.33, 8.017], [-3.791, 3.892, 8.146], [5.884, 3.892, 8.146], [1.046, 3.892, 8.146], [-0.247, 8.139, 8.468], [2.296, 3.88, 8.468], [-2.542, 3.88, 8.468], [0.411, 7.048, 8.451], [2.955, 2.788, 8.451], [-1.883, 2.788, 8.451], [-1.959, 4.982, 8.811], [0.584, 0.723, 8.811], [2.879, 4.982, 8.811], [2.212, 6.793, 8.936], [-2.626, 6.793, 8.936], [-0.082, 2.534, 8.936], [-1.573, 5.13, 10.752], [0.959, 0.873, 10.792], [3.242, 5.15, 10.766], [-4.562, 2.698, 10.91], [-2.232, 6.94, 10.887], [0.289, 2.685, 10.908], [-3.959, 3.795, 11.237], [5.704, 3.786, 11.262], [0.877, 3.79, 11.236], [0.23, 4.887, 11.228], [-4.604, 4.895, 11.252], [5.038, 4.87, 11.255], [-0.443, 8.043, 11.653], [2.127, 3.776, 11.568], [-2.703, 3.77, 11.541], [0.838, 6.596, 11.731], [3.411, 2.349, 11.673], [-1.449, 2.313, 11.71], [-0.106, 8.26, 13.642], [2.414, 4.033, 13.54], [-2.369, 3.965, 13.517], [1.142, 6.79, 13.704], [3.74, 2.619, 13.658], [-1.158, 2.48, 13.688], [2.421, 6.822, 13.954], [-2.427, 6.789, 14.063], [0.11, 2.545, 13.965], [-1.773, 5.71, 13.961], [0.8, 1.468, 13.993], [3.078, 5.725, 13.999], [-4.13, 3.684, 14.127], [5.538, 3.594, 14.571], [0.659, 3.68, 14.181], [0.034, 5.426, 14.414], [-4.774, 5.424, 14.267], [4.852, 5.418, 14.507], [-1.654, 7.599, 16.865], [1.854, 9.699, 17.05], [-0.882, 10.264, 17.055], [-3.603, 10.753, 17.037], [1.054, 7.036, 17.029], [-4.456, 8.105, 17.032], [-0.057, 12.914, 17.024], [4.591, 9.162, 17.021], [-0.797, 5.991, 18.922], [2.787, 8.094, 18.964], [0.037, 8.614, 18.947], [-2.675, 9.128, 18.938], [-5.426, 9.686, 18.962], [3.629, 10.759, 18.94], [0.882, 11.286, 18.967], [-1.862, 11.828, 18.968], [-1.776, 7.534, 20.889], [1.791, 9.664, 20.889], [-0.946, 10.196, 20.889], [-3.683, 10.729, 20.889], [0.961, 7.002, 20.889], [-4.512, 8.067, 20.889], [-0.117, 12.858, 20.889], [4.528, 9.132, 20.889], [-0.822, 5.937, 22.852], [2.744, 8.067, 22.852], [0.008, 8.599, 22.852], [-2.729, 9.131, 22.852], [-5.466, 9.664, 22.852], [3.574, 10.729, 22.852], [0.837, 11.261, 22.852], [-1.9, 11.794, 22.852]]}, "notes_on_the_results": {"warnings": ["The ceramic's top, from which the height is taken, is at its highest O, and 0.37 Å above the bare face's. Of the atoms in its outer 1 Å, 1 of 9 O has risen by 0.37 Å, 4 of 6 Li have risen by 0.10 to 0.34 Å and 1 of 3 C has risen by 0.11 Å. The rest have kept their heights within 0.1 Å."]}, "run_times": ["search of a film's placings with PET-MAD (104 atoms): 100 s on 16 vCPUs (AMD EPYC).", "r²SCAN+rVV10 relaxation of a slab, 5 runs (32 to 104 atoms): 39 to 363 s each on 16 vCPUs (AMD EPYC, Intel Xeon).", "r²SCAN+rVV10 levels of a slab (104 atoms): 126 s on 16 vCPUs (Intel Xeon)."]}